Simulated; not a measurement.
{"formula": "Cr4V2O9", "space_group": "P-3c1", "property": "lattice thermal conductivity", "of": {"temperature_K": 300}, "method": {"name": "the phonons' Boltzmann equation with three-phonon, four-phonon and isotope scattering but none by spins, and wave-like tunnelling between branches, on forces from r²SCAN+U", "program": "The DFT code, phono3py 4.13 and FourPhonon 1.3, with our own scripts for the force constants", "known_error": "In our test of r²SCAN near 300 K on 44 crystals that are bonded in three dimensions, it lay typically 13% above single crystals' measured values and 50% above polycrystals', and one in ten was off by a factor of 2. None of those was a metal or a magnet, or held hydrogen."}, "notes": ["The conductivity is a mean over directions, for the perfect lattice as it is at 0 K, whether or not that survives to this temperature.", "The force constants were fitted to the forces in 48 randomly displaced supercells, with Born charges found by perturbation theory with PBEsol+U, on the crystal as relaxed in that, with a U of 2.8 eV on Cr and 2.4 eV on V.", "The forces are those of the antiferromagnetic state that was calculated, at 0 K. Heat that the spins carry is left out, and so is their scattering of phonons. That scattering would lower the lattice's part, above all where the spins are disordered. In our test at 300 K, MnF₂, MnO and MnTe, and NiO and Fe₂O₃ with a U, came out at 0.7 to 1.4 times their measured conductivities, but Cr₂O₃ at 3.4 times.", "The strongest bonds set the cubic forces' share, which says little of a loosely held atom.", "The carriers' medians are weighted by the heat that each mode carries, and that of the free path needn't be the product of the other two. These medians follow whichever modes still carry the heat, so more scattering can raise them.", "Branches are counted from the lowest at each wavevector.", "The phonons' mesh has 147 wavevectors, and a listed mode's share of the heat is that of all its equivalent wavevectors together. The modes nearest Γ also stand for the longer waves that the mesh misses, so their shares, and those of the lowest frequencies, depend on the mesh.", "Tunnelling between branches is in the conductivity, and is left out of the shares of the heat and of the medians.", "The crystal is taken as perfectly ordered, and any mixing of its elements on one kind of site, as in a solid solution, would usually lower the conductivity, and greatly if their masses differ widely.", "An element's sites are numbered in the order in which the structure lists them.", "The heat capacity and the diffusivity too are the vibrations' alone.", "Wavevectors q are in the reciprocal axes of the conventional cell.", "The remaining notes are on the crystal's structure and ground state.", "In our tests on oxides, the gap in r²SCAN with a U missed measured ones by 0.5 eV on average, and was about as often too wide as too narrow.", "r²SCAN+U can choose the wrong magnetic order, or give one to a crystal that really has none."], "structure": {"cell": {"a": 4.987, "c": 13.743}, "sites": [["Cr", "4d", "1/3", "2/3", 0.0134], ["Cr", "4d", "1/3", "2/3", 0.3186], ["V", "4c", 0, 0, 0.1491], ["O", "6f", 0.3064, 0, 0.25], ["O", "12g", 0.0268, 0.3635, 0.9174]], "relaxed_in": "r²SCAN+U (U = 1 eV on Cr and 1 eV on V)", "starting_structure": "a calculated one from the Alexandria database"}, "values": {"conductivity_W_per_m_K": 20, "conductivity_by_axis_W_per_m_K": {"a": 20, "b": 20, "c": 20}, "isotopically_pure_conductivity_W_per_m_K": 20, "conductivity_in_100_nm_grains_W_per_m_K": 12, "conductivity_by_axis_within_one_100_nm_grain_W_per_m_K": {"a": 12, "b": 12, "c": 11}, "frequency_below_which_heat_is_carried_in_100_nm_grains_cm-1": {"50%": 137, "90%": 281}, "percent_of_heat_by_the_lowest_three_branches_in_100_nm_grains": 43, "lattice_thermal_diffusivity_mm2_per_s": 6.6, "isochoric_heat_capacity_MJ_per_m3_K": 3.05, "heat_carriers": {"median_free_path_nm": 61, "median_speed_km_per_s": 4.2, "median_lifetime_ps": 13, "percent_of_heat_capacity_that_carries_half_the_heat": 1.0}, "frequency_below_which_heat_is_carried_cm-1": {"50%": 100, "90%": 248}, "percent_of_heat_by_frequency_cm-1": {"0 to 50": 10, "50 to 100": 40, "100 to 150": 22, "150 to 200": 14, "200 to 250": 4, "250 to 300": 6, "over 300": 4}, "percent_of_heat_by_branch": {"1": 24, "2": 13, "3": 24, "4": 6, "5": 8, "6": 3, "7 to 90": 23}, "modes_that_carry_the_most_heat": [{"branch": 3, "at": "q = (1/7, 0, 0)", "equivalent_wavevectors": 6, "frequency_cm-1": 91, "speed_km_per_s": 7.9, "lifetime_ps": 23, "percent_of_heat": 8.4}, {"branch": 3, "at": "q = (0, 0, 1/3)", "equivalent_wavevectors": 2, "frequency_cm-1": 67, "speed_km_per_s": 8.1, "lifetime_ps": 75, "percent_of_heat": 7.5}, {"branch": 1, "at": "q = (0, 1/7, 1/3)", "equivalent_wavevectors": 6, "frequency_cm-1": 57, "speed_km_per_s": 4.1, "lifetime_ps": 76, "percent_of_heat": 5.9}, {"branch": 1, "at": "q = (1/7, 0, 0)", "equivalent_wavevectors": 6, "frequency_cm-1": 49, "speed_km_per_s": 4.4, "lifetime_ps": 52, "percent_of_heat": 5.9}, {"branch": 5, "at": "q = (1/7, 0, 1/3)", "equivalent_wavevectors": 6, "frequency_cm-1": 110, "speed_km_per_s": 7.7, "lifetime_ps": 12, "percent_of_heat": 3.2}, {"branch": 1, "at": "q = (1/7, 0, 1/3)", "equivalent_wavevectors": 6, "frequency_cm-1": 60, "speed_km_per_s": 4.2, "lifetime_ps": 35, "percent_of_heat": 3.0}, {"branch": 2, "at": "q = (0, 1/7, 1/3)", "equivalent_wavevectors": 6, "frequency_cm-1": 58, "speed_km_per_s": 4.3, "lifetime_ps": 33, "percent_of_heat": 2.8}, {"branch": 5, "at": "q = (0, 1/7, 1/3)", "equivalent_wavevectors": 6, "frequency_cm-1": 114, "speed_km_per_s": 7.8, "lifetime_ps": 7.8, "percent_of_heat": 2.2}], "heat_capacity_weighted_anharmonic_linewidth_percent_of_frequency": 0.84, "cubic_forces_at_classical_thermal_displacements_percent_of_harmonic": 15, "four_phonon_percent_of_heat_carrying_phonons_scattering": 2, "tunnelling_percent_of_conductivity": 3}, "ground_state": {"method": "r²SCAN+U", "program": "dft", "energy_above_hull_meV_per_atom": 8, "magnetic_order": "antiferromagnetic"}, "notes_on_the_results": {"notes": ["The conductivity would be 2% higher without four-phonon scattering, and unchanged in the relaxation-time approximation.", "Our own correction for the longest sound waves, which phono3py's mesh samples poorly, gives 17% of the conductivity.", "The grains' walls are taken to scatter every phonon. The conductivity in grains includes 0.70 W/(m K) of tunnelling, which was calculated again with the walls' scattering added to the modes' widths. The values by axis within one grain include tunnelling.", "Tunnelling isn't calculated again for the mean values without four-phonon scattering and with one isotope of each element, but is held at 0.70 W/(m K).", "By the fitted force constants, the lowest optical mode at Γ is 100 cm⁻¹, moving the atoms mostly perpendicular to c, with 47% of its kinetic energy on Cr (41% on Cr1), 32% on O (32% on O2) and 20% on V; and the lowest mode of the waves that double the cell, at A, is 53 cm⁻¹, moving the atoms mostly perpendicular to c, with 46% of its kinetic energy on Cr (24% on Cr1 and 22% on Cr2), 32% on O (22% on O2) and 23% on V. A mode can be low because its atoms are heavy, so these shares needn't show which atom is held most loosely.", "A separate calculation of its harmonic spectrum, by frozen waves, found no imaginary mode at its own wavevectors."]}, "run_times": {"this_property": ["Drawing of randomly displaced supercells: 2 s on 4 vCPUs (AMD EPYC).", "r²SCAN+U single point, 52 runs (spin-polarised): from 81 s (90 atoms, 2×2×2 k-mesh) to 17 min (150 atoms, 8 k-points) on 16 vCPUs (AMD EPYC), summing to 4.3 h.", "PBEsol+U single point, 2 runs (30 atoms, 36 k-points, spin-polarised): 23 s each on 4 vCPUs (AMD EPYC).", "PBEsol+U single point (30 atoms, 144 k-points, spin-polarised): 19 s on 16 vCPUs (AMD EPYC).", "PBEsol+U search for the lowest filling of the orbitals (30 atoms, 9 k-points, spin-polarised, light settings): 62 s on 4 vCPUs (AMD EPYC).", "PBEsol+U relaxation (30 atoms, 36 k-points, spin-polarised, 6 steps): 20 s on 16 vCPUs (AMD EPYC).", "PBEsol+U single point with band energies, 2 runs (30 atoms, 144 k-points, spin-polarised): 31 s (bands at 36 k-points) and 44 s (bands at 51 k-points) on 16 vCPUs (AMD EPYC).", "PBEsol+U DFPT permittivity and Born charges with their ground state (30 atoms, 144 k-points, further k-points of its own for the field's response, spin-polarised): 2.2 min on 16 vCPUs (AMD EPYC).", "phono3py and FourPhonon, phonon Boltzmann transport with three-phonon scattering and randomly sampled four-phonon processes, after a fit of force constants to given forces (30 atoms, 147 three-phonon q-points): 4.4 min on 16 vCPUs (AMD EPYC).", "Together these used 72 vCPU-hours."]}}